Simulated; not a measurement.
{"formula": "SrVH2O", "space_group": "I4/mcm", "property": "altermagnetism and spin splitting", "method": {"name": "r²SCAN", "program": "dft", "known_error": "Its classing of a given order agreed with a second analysis for all 137 antiferromagnets in our tests, and r²SCAN overstated the largest splitting by 40% in the one metal that we set against photoemission (Yang et al., arXiv:2405.12575)."}, "notes": ["The remaining notes are on the crystal's structure and ground state.", "r²SCAN can choose the wrong magnetic order, or give one to a crystal that really has none."], "caution": "The crystal's structure or ground state is in some doubt; see the notes after the results.", "structure": {"cell": {"a": 5.207, "c": 8.353}, "sites": [["Sr", "4b", 0, 0.5, 0.25], ["V", "4c", 0, 0, 0], ["O", "4a", 0, 0, 0.25], ["H", "8h", 0.2385, 0.7385, 0]], "relaxed_in": "r²SCAN", "starting_structure": "a calculated one, made by putting other elements into a structure from the Materials Project or the Crystallography Open Database and relaxing it with the learned potential PET-OMat"}, "values": {"is_altermagnet": true, "largest_spin_moment_within_a_sphere_μB": 1.77, "wave_type": "g", "mean_splitting_in_the_top_1_eV_of_filled_states_eV": 0.001, "mean_splitting_in_the_bottom_1_eV_of_empty_states_eV": 0.037, "largest_splitting_in_those_filled_states_eV": 0.011, "is_clearly_below_other_sorts_of_order": true, "best_other_order_less_best_altermagnet_meV_per_magnetic_atom": 63}, "ground_state": {"method": "r²SCAN", "program": "dft", "energy_above_hull_meV_per_atom": 5, "magnetic_order": "antiferromagnetic"}, "notes_on_the_results": {"notes": ["In the calculated order, spins are opposed in all of the V–V pairs at 3.68 Å and in all at 4.18 Å. The real crystal's pattern can be another.", "It is an altermagnet, of g-wave type. No translation or inversion takes one spin's atoms to the other's, but a twofold rotation does. So the two spins' bands are split, with a sign that changes across four surfaces through Γ. Of the orders that were searched, the best that isn't an altermagnet lies 63 meV per V higher. That compares the best order of each sort on the structure and k-points of the search's rougher runs, and so leaves out what each gains by relaxing. An order that alternates from cell to cell is no altermagnet. For each of the 3 distinct ways to double the cell, the one that is most like this order was also run, with no atom moved from this order's own relaxed structure. The lowest of those, which alternates across the (110) planes, lies 66 meV per V higher. The energy that is given for the best other order counts the lowest of the doubled cells too.", "The splittings leave out spin–orbit coupling, and are between each band and the same band of the other spin at its k-point. A mean splitting is over a mesh of 1,009 k-points that is skewed to keep off the planes where symmetry allows no splitting. The largest splitting found in the top 1 eV of the filled states is 0.011 eV, between −1.01 and −0.99 eV from the valence top, at a point near k = (0.48, 0.22, 0.03). Bands are paired in order of energy, which understates a splitting where they cross. Here k is in the reciprocal axes of the conventional cell.", "The remaining notes are on the crystal's structure and ground state.", "Without a U, the gap in r²SCAN of a compound with moments on an open d shell can be several times too narrow."]}, "run_times": {"this_property": ["r²SCAN single point with band energies (10 atoms, 7×7×7 k-mesh, bands at 504 k-points, spin-polarised): 26 s on 16 vCPUs (Intel Xeon).", "r²SCAN single point, 2 runs (spin-polarised): 12 s (10 atoms, 6×6×6 k-mesh) and 17 s (20 atoms, 108 k-points) on 4 vCPUs (Intel Xeon).", "r²SCAN single point, 2 runs (20 atoms, 108 k-points, spin-polarised): 11 to 16 s each on 16 vCPUs (Intel Xeon).", "Together these used 16 vCPU-minutes."]}}